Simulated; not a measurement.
{"formula": "FeMo3S4", "space_group": "P-1", "property": "surface energy and band edges", "of": {"face": "(1 0 0)", "termination": "Fe, with S at 0.82 Å beneath it as cut"}, "method": {"name": "r²SCAN on a slab, with HSE06 for the band edges that are marked so", "program": "dft", "known_error": "Magnets with a gap are untested, and on ten faces of other crystals ionisation energies were on average 0.8 eV too low in r²SCAN and 0.4 eV off in HSE06, and up to 1.7 and 1.1 too low."}, "notes": ["The slab was started in the crystal's magnetic order, and no other was tried at the face.", "The moments are sizes, for each element's outermost atoms, however deep those lie. Each is within a sphere whose radius is about 0.4 of its atom's shortest bond, so a change in that bond at the face changes the value by that alone.", "The cut parts a slightly buckled plane of atoms, and a face that ends in the whole plane can have very different values.", "The cut breaks 9.5 Fe–S (2.36 to 2.74 Å), 4.7 Mo–S (2.51 Å), 2.4 Fe–Fe (2.41 Å) and 2.4 Mo–Mo (3.33 Å) bonds per nm², for the two new faces together.", "The slab's atoms weren't shaken in DFT, so any distortion that orders the orbitals at the face may have been missed. In our tests with a U on six faces whose ions have a choice of orbitals, shaking lowered two surface energies, by 12 and 23%.", "The slab is bare and stoichiometric. A learned potential (PET-OMat) chose its cut and starting positions, from which r²SCAN relaxed it, with its middle held. A reconstruction may have been missed.", "The remaining notes are on the crystal's structure and ground state.", "r²SCAN's large moments can open a gap in a chalcogenide or pnictide of Fe, Co or Ni that is really a metal, as FeSe is, though a real gap may also be over twice as wide.", "r²SCAN can choose the wrong magnetic order, or give one to a crystal that really has none.", "r²SCAN puts the magnetic metals Cr, Fe and Co too low in energy beside many of their compounds, so this crystal's energy above the hull may be too high."], "caution": "Some of these results are doubtful; see the notes after them.", "values": {"surface_energy_J_per_m2": 0.4, "ionisation_energy_eV": 4.94, "electron_affinity_eV": 4.48, "ionisation_energy_hse06_eV": 5.23, "electron_affinity_hse06_eV": 3.99, "gap_at_face_eV": 0.46, "tensile_surface_stress_averaged_over_directions_N_per_m": -1.3, "outer_atoms_move_out_from_slab_middle_A": {"Fe": -1.67}, "moment_within_spheres_of_topmost_atoms_μB": {"Fe": 3.06}, "their_moment_within_spheres_in_the_crystal_μB": {"Fe": 3.28}}, "structure": {"cell": {"a": 6.488, "b": 6.516, "c": 6.528, "alpha": 98.13, "beta": 91.67, "gamma": 95.41}, "sites": [["Fe", "2i", -0.0122, 0.1485, 0.4103], ["Mo", "2i", 0.2257, 0.4107, 0.0476], ["Mo", "2i", 0.4162, 0.5375, 0.728], ["Mo", "2i", 0.4558, 0.7765, 0.0988], ["S", "2i", 0.1394, 0.7224, 0.8886], ["S", "2i", 0.2043, 0.187, 0.7121], ["S", "2i", 0.2659, 0.6398, 0.3818], ["S", "2i", 0.361, 0.1401, 0.2261]], "relaxed_in": "r²SCAN", "starting_structure": "a measured one from the Crystallography Open Database", "slab": {"atoms": 96, "thickness_A": 19.4, "surface_cell": {"a": 6.53, "b": 13.03, "gamma": 81.9}}}, "ground_state": {"method": "r²SCAN", "program": "dft", "energy_above_hull_meV_per_atom": 23, "magnetic_order": "antiferromagnetic"}, "notes_on_the_results": {"notes": ["Relaxing forms new Fe–S bonds of 2.49 Å in place of severed ones.", "It moves Fe atoms by up to 1.7 Å, so the values are of a face that has rearranged, and may no longer end as it was cut."]}, "run_times": {"this_property": ["The learned potential PET-OMat, first guess at the structure, which DFT may not use (32 atoms): 12 s on 4 vCPUs (AMD EPYC).", "The learned potential PET-OMat, screening and relaxations of candidate slabs, 4 runs: from 81 s (at most 96 atoms, 1 face) to 8.1 min (at most 96 atoms, 14 faces) on 16 vCPUs (Intel Xeon), summing to 19 min.", "r²SCAN relaxation in a fixed cell, 6 runs (spin-polarised, cell with vacuum): from 74 s (32 atoms, 16 k-points, 5 steps) to 3.9 min (96 atoms, 8 k-points, 4 steps) on 16 vCPUs (AMD EPYC), summing to 15 min.", "r²SCAN single point, 12 runs (spin-polarised): from 24 s (32 atoms, 9 k-points, cell with vacuum) to 2.8 min (64 atoms, 25 k-points, cell with vacuum) on 16 vCPUs (AMD EPYC), summing to 14 min.", "r²SCAN single point with band energies, 5 runs (spin-polarised): from 13 s (32 atoms, 16 k-points, bands at 1 k-point) to 7.2 min (96 atoms, 15 k-points, bands at 17 k-points, cell with vacuum) on 16 vCPUs (AMD EPYC), summing to 16 min.", "HSE06 single point with band energies (32 atoms, 16 k-points, bands at 11 k-points, spin-polarised): 1.9 min on 32 vCPUs (AMD EPYC).", "HSE06 single point (32 atoms, 9 k-points, spin-polarised, cell with vacuum): 4.1 h on 16 vCPUs (AMD EPYC).", "HSE06 single point (64 atoms, 6 k-points, spin-polarised, cell with vacuum): 4.5 h on 32 vCPUs (AMD EPYC).", "HSE06 single point, with its SCF unconverged, 2 runs (64 atoms, 6 k-points, spin-polarised, cell with vacuum): 9.3 to 18 min each on 32 vCPUs (AMD EPYC).", "Together these used 243 vCPU-hours.", "These runs were for 3 cuts of its faces together."]}}